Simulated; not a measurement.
{"formula": "Ra3Fe2AmO9", "space_group": "P-3m1", "property": "electric field gradients and quadrupole couplings", "method": {"name": "r²SCAN+U (U = 2.5 eV on Fe)", "program": "dft", "known_error": "In our tests on 74 crystals, none a known magnet or with a U, 83 quadrupole couplings lay typically 10% from the measured ones, but small ones can be far off, and in four salts with nearly degenerate d orbitals Fe's Mössbauer splittings were mostly 1.6 to 3 times too large."}, "notes": ["The gradients are for atoms at rest. Vzz is the tensor's principal value of largest size. A coupling is the size of eQVzz/h, for the isotope's tabulated quadrupole moment Q (Stone, IAEA, INDC(NDS)-0833, 2021). A site's number counts its element's sites in the structure's order.", "Spin–orbit coupling is left out, which can move the gradients at and beside Am. In our tests it moved some heavy elements' by next to nothing, and Bi's in Bi₂Se₃ by over half.", "We haven't compared a gradient at Ra1 and Ra2 with measurement, so the known error doesn't cover it.", "The gradients are those of the magnetic state, whose order, uneven filling of the orbitals or slight distortion can give a site a gradient or an asymmetry that the structure's symmetry forbids. Where it makes a site's atoms differ, the largest is given. An NQR line leaves out the hyperfine field of that order, which would split it.", "The remaining notes are on the crystal's structure and ground state.", "Nearly all the compounds of Am and Ra from which the hull is built are copies of like elements' compounds, so a missing competing phase is likelier than usual.", "A partly filled 5f shell has several states in r²SCAN, and a calculation can end in one that is up to 0.1 eV per atom above the lowest, with another gap and another ranking of the magnetic orders. In our tests against measurement, r²SCAN bound trivalent americium too weakly, by about 0.8 eV for each Am atom, and tetravalent by 0.4. So it can make americium divalent where it really isn't.", "The ground state's moments on americium are the spins alone, without the orbital moments that spin–orbit coupling brings. In trivalent americium, the usual kind, the orbital moment cancels the spin, so americium may really have no moment.", "r²SCAN puts the filled 5f levels of americium too high and the empty ones too low, so the real gap may be much wider than r²SCAN's, as it was by 1.5 to 2 eV in our tests of three dioxides.", "r²SCAN+U can choose the wrong magnetic order, or give one to a crystal that really has none."], "caution": "The crystal's structure or ground state is in some doubt; see the notes after the results.", "structure": {"cell": {"a": 5.875, "c": 7.233}, "sites": [["Ra", "1a", 0, 0, 0], ["Ra", "2d", "1/3", "2/3", 0.3253], ["Fe", "2d", "1/3", "2/3", 0.8568], ["Am", "1b", 0, 0, 0.5], ["O", "3e", 0.5, 0, 0], ["O", "6i", 0.1674, 0.8326, 0.6676]], "relaxed_in": "r²SCAN+U (U = 2.5 eV on Fe)", "starting_structure": "a guess, made by putting other elements into another crystal's structure, with its cell estimated from like compounds, by learned potentials and a fit to DFT's volumes"}, "values": {"sites": {"Ra1": {"Vzz_1e21_V_per_m2": 7.45, "asymmetry": 0.0}, "Ra2": {"Vzz_1e21_V_per_m2": -3.72, "asymmetry": 0.0}, "Fe": {"Vzz_1e21_V_per_m2": 1.69, "asymmetry": 0.0}, "Am": {"Vzz_1e21_V_per_m2": null}, "O1": {"Vzz_1e21_V_per_m2": 7.62, "asymmetry": 0.03, "Vzz_axis": "towards a neighbouring Fe", "isotope": "17O", "quadrupole_coupling_size_MHz": 4.72, "highest_NQR_line_MHz": 1.41}, "O2": {"Vzz_1e21_V_per_m2": 7.38, "asymmetry": 0.37, "Vzz_axis": "along its bonds to Am and Fe", "isotope": "17O", "quadrupole_coupling_size_MHz": 4.57, "highest_NQR_line_MHz": 1.33}}}, "ground_state": {"method": "r²SCAN+U", "program": "dft", "energy_above_hull_meV_per_atom": 31, "magnetic_order": "antiferromagnetic"}, "notes_on_the_results": {"notes": ["In 10²¹ V/m², Vzz comes out as −24.5 (asymmetry 0.00) at Am. That isn't given as a value, since the f shell may be partly filled, and this calculation can't be relied on for which of its orbitals are filled.", "By Löwdin's projections, O1's p orbital along the axis of Vzz holds 1.60 electrons, and the two across it 1.73 each on average; O2's p orbital along the axis of Vzz holds 1.50 electrons, and the two across it 1.67 each on average. These counts move charge from anions to cations, so they compare only between sites with like neighbours, and to about 0.03 electron. In our tests an imbalance of under 0.2 electron followed the gradient poorly.", "The remaining notes are on the crystal's structure and ground state.", "The electrons with a U may settle in several states, and this is the lowest that a search found in this cell.", "The ground state's band edges weren't searched for again with spin–orbit coupling, so its gap with that may be too wide."]}, "run_times": {"this_property": ["r²SCAN+U single point with electric field gradients (30 atoms, 144 k-points, spin-polarised): 78 s on 16 vCPUs (Intel Xeon).", "r²SCAN+U single point (30 atoms, 144 k-points, spin-polarised): 87 s on 16 vCPUs (Intel Xeon).", "Together these used 44 vCPU-minutes."]}}